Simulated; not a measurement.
{"formula": "Rb2AgVS4", "space_group": "Fddd", "property": "an insulator's quasiparticle gap, as photoemission measures it", "method": {"name": "G₀W₀, starting from the crystal as relaxed in r²SCAN+rVV10", "program": "dft", "settings": {"start": "r²SCAN"}, "as_run": ["G₀W₀ from r²SCAN, by the DFT code, on the structure that r²SCAN+rVV10 relaxed in the DFT code, with the screening's full dependence on frequency and without spin–orbit coupling or phonons."], "by_quantity": ["band gap, least direct gap: G₀W₀ from r²SCAN"], "in_general": "One step of many-body perturbation theory corrects a starting functional's band edges for screened exchange and correlation. Excitons, phonons and spin–orbit coupling, which usually lower absorption edges, are left out. Started from r²SCAN it averaged 0.1 eV above 24 simple solids' measured gaps, and started from HSE06 0.3, scattering by 0.2. From r²SCAN, shallow filled d levels left gaps too narrow, by 1.4 eV in CuCl and 0.5 in ZnO, probably partly because our basis is incomplete. The DFT code calculates the quasiparticle levels. Our own scripts extrapolate them in plane waves and k-points, interpolate the corrections onto the crystal's denser bands, and for heavy atoms may estimate spin–orbit coupling from its effect in r²SCAN."}, "notes": ["G₀W₀ from r²SCAN, by the DFT code, on the structure that r²SCAN+rVV10 relaxed in the DFT code, with the screening's full dependence on frequency and without spin–orbit coupling or phonons."], "caution": "Some of these results are doubtful; see the notes after them.", "structure": {"origin_choice": 2, "cell": {"a": 5.784, "b": 13.261, "c": 22.892}, "sites": [["Rb", "16g", 0.125, 0.125, 0.4439], ["Ag", "8a", 0.125, 0.125, 0.125], ["V", "8b", 0.125, 0.125, 0.625], ["S", "32h", 0.0796, 0.2773, 0.9309]], "relaxed_in": "r²SCAN+rVV10", "starting_structure": "a measured one from the Crystallography Open Database"}, "values": {"band_gap_by_G₀W₀_from_r²SCAN_in_eV": 2.8, "least_direct_gap_by_G₀W₀_from_r²SCAN_in_eV": 2.89, "excess_of_the_least_direct_gap_over_the_band_gap_by_G₀W₀_from_r²SCAN_in_eV": 0.09}, "notes_on_the_results": {"notes": ["Band gap by G₀W₀: 2.80 eV, indirect, from a point near k = (0.51, 0, 0.06) to Γ. The least direct gap is 2.89 eV, at a point near k = (0.49, 0, 0.01). Here k is in the reciprocal axes of the conventional cell.", "In r²SCAN without rVV10, G₀W₀'s two edge states lie 1.58 eV apart. With bare exact exchange in place of r²SCAN's exchange and correlation they would lie 10.9 eV apart, so screening takes back 8.1 eV. The quasiparticles' weights Z are 0.74 at the top and 0.70 at the bottom.", "Convergence: 15 k-points, with the screening and the empty bands cut off at 100 eV, give an unconverged 3.10 eV. Extrapolating the mesh, from 9 and 15 points, changes that by −0.03 eV. Extrapolating the basis, by runs with harder PAW files and cutoffs of up to 260 eV on a coarser mesh, and by a remainder that is fitted to higher cutoffs in small cells, changes it by −0.28 eV. An edge lies between the mesh's points, where the correction is interpolated. The numerical error is about ±0.08 eV, mostly from the basis."], "on_the_method": {"caveats": ["An edge lies between the mesh's points, where the correction is interpolated. The numerical error is about ±0.08 eV, mostly from the basis."], "uncertainty_of_the_calculation": {"band gap": "0.08 eV"}}}, "run_times": {"this_calculation": ["G₀W₀@r²SCAN quasiparticle energies with their ground state, 3 runs (16 atoms): from 23 s (3 k-points, 1,071 bands, 100 eV screening cutoff) to 44 s (9 k-points, 1,071 bands, 100 eV screening cutoff) on 4 vCPUs (AMD EPYC), summing to 1.8 min.", "G₀W₀@r²SCAN quasiparticle energies with their ground state, 2 runs (16 atoms): 21 s (15 k-points, 1,071 bands, 100 eV screening cutoff) and 44 s (3 k-points, 2,187 bands, 165 eV screening cutoff) on 16 vCPUs.", "G₀W₀@r²SCAN quasiparticle energies with their ground state (16 atoms, 3 k-points, 4,253 bands, 260 eV screening cutoff): 84 s on 60 vCPUs (AMD EPYC).", "r²SCAN+rVV10 single point with band energies (16 atoms, 20 k-points, bands at 5 k-points): 13 s on 4 vCPUs (AMD EPYC).", "r²SCAN single point, 2 runs (16 atoms): 10 s (20 k-points) and 21 s (120 k-points) on 4 vCPUs (AMD EPYC).", "r²SCAN single point with band energies, 2 runs (16 atoms, 20 k-points): 20 s (bands at 30 k-points) and 21 s (bands at 43 k-points) on 16 vCPUs (Intel Xeon).", "r²SCAN single point with band energies, 2 runs (16 atoms, 20 k-points): 11 s (bands at 1 k-point) and 16 s (bands at 16 k-points) on 4 vCPUs (AMD EPYC).", "r²SCAN+SOC single point with band energies (16 atoms, 20 k-points, with a search for the band edges over many further k-points): 46 s on 16 vCPUs (Intel Xeon).", "Together these used 2.3 vCPU-hours."]}}